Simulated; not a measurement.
{"formula": "Sr3WO6", "space_group": "R-3", "property": "point defect", "of": {"defect": "O vacancy", "site": ["O", "18f", 0.0259, 0.1764, 0.4071]}, "method": {"name": "HSE06 supercell at one k-point, with the atoms held where r²SCAN left them after a search in PBEsol, and corrected for its size", "program": "VASP 6.6.1, with our DFT code for the band gap and the permittivities, and pydefect 0.10.1 for the correction", "known_error": "Seven anion vacancies' levels were 0.5 eV from measured ones on average."}, "notes": ["In such a compound of W, HSE06's gap may be too wide as well as too narrow, and the levels' depths err with it.", "The remaining notes are on the crystal's structure and ground state.", "In a wide-gap oxide of Ti, V, Nb, Ta, Mo or W, the gap in r²SCAN is typically 0 to 15% below the measured edge of absorption, by our tests."], "caution": "Some of these results are doubtful; see the notes after them.", "values": {"host_band_gap_eV": 4.73, "stable_charges": [2, 1, 0], "further_charges_may_be_stable": true, "transition_levels": [{"charges": "+2/+1", "above_valence_band_eV": 3.49, "below_conduction_band_eV": 1.25}, {"charges": "+1/0", "above_valence_band_eV": 4.09, "below_conduction_band_eV": 0.64}]}, "structure": {"cell": {"a": 9.828, "c": 11.479}, "sites": [["Sr", "18f", 0.0403, 0.2696, 0.2061], ["W", "3a", 0, 0, 0], ["W", "3b", 0, 0, 0.5], ["O", "18f", 0.0256, 0.1707, 0.9013], ["O", "18f", 0.0259, 0.1764, 0.4071]], "relaxed_in": "r²SCAN", "starting_structure": "a calculated one from the Alexandria database"}, "ground_state": {"method": "r²SCAN", "program": "our DFT code", "energy_above_hull_meV_per_atom": 22, "magnetic_order": "none"}, "notes_on_the_results": {"notes": ["Charges from +2 to 0 were calculated, in a supercell of 60 atoms whose images lie 9.8 Å apart. There, at one mean-value k-point, away from Γ, VASP relaxed six defect structures with PBEsol, and then, with r²SCAN, the best at each charge that the defect held. A relaxation stops, often at its first step in the second functional, once it is predicted to gain under 4 meV more in the first or 8 meV in the second, and that gain is counted. One that runs out of steps may have up to 50 meV left. The size correction (after Kumagai and Oba) uses a static permittivity of 11.9 to 13.5 by axis. Of two sites it is on the one that is lowest at a charge of +2, by 0.56 eV in PBEsol. Its other charges were started only there, and on another site its levels may differ.", "VASP then ran HSE06 on three of the defect's structures and on the perfect cell, with the atoms held. Those are the states that were stable in r²SCAN or might become so, and the hybrid hasn't tested any other charge. The valence-band top is the perfect cell's highest level, moved by r²SCAN's step from its k-point to the true top, and the gap of 4.7 eV is HSE06's by our DFT code. These values leave out spin–orbit coupling, which narrows the ground state's gap by 0.06 eV.", "As the Fermi level rises through the gap, the defect's charge goes from +2 to +1, then 0. (+2/+1) lies 3.49 eV above the valence-band top and 1.25 eV below the conduction-band bottom. (+1/0) lies 4.09 eV above the valence-band top and 0.64 eV below the conduction-band bottom. No negative state was found to be stable in the gap.", "Counting from the valence-band top, the study from r²SCAN's energies, in the same gap, has (+2/+1) at 3.35 eV; (+1/0) at 4.06 eV.", "At a charge of +2, its nearest W (at first 1.94 Å away) moves about 0.35 Å outwards. At a charge of +1, with one unpaired electron and 48% of the atoms' spin on one W, its nearest W (at first 1.94 Å away) moves about 0.2 Å outwards. At a charge of 0, its nearest W (at first 1.94 Å away) moves about 0.15 Å outwards.", "No run was made at a negative charge, since the search stops where PBEsol shows no level of the defect's own for more electrons, so such a state isn't ruled out.", "The remaining notes are on the crystal's structure and ground state.", "The crystal lies 22 meV per atom above another structure of this formula, one from the Materials Project in space group P1."]}, "run_times": {"this_property": ["Our DFT code, r²SCAN single point (20 atoms, 32 k-points): 9 s on 4 vCPUs (Intel Xeon).", "Our DFT code, HSE06 single point with band energies (20 atoms, 3×3×3 k-mesh, bands at 1 k-point): 35 s on 16 vCPUs (AMD EPYC).", "Our DFT code, r²SCAN single point with band energies (20 atoms, 54 k-points, bands at 4 k-points): 16 s on 4 vCPUs (Intel Xeon).", "Our DFT code, r²SCAN DFPT Γ-point phonons, permittivity and Born charges with their ground state (20 atoms, 32 k-points, further k-points of its own for the field's response): 34 s on 16 vCPUs (AMD EPYC).", "pydefect, finite-size charge corrections, 9 runs: 2 s each on 4 vCPUs, summing to 18 s.", "Its runs, timed or not, include those on the perfect crystal, and the semilocal search for the defect's structures."]}}